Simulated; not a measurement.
{"formula": "SrMgCo2F8", "space_group": "P2/m", "property": "magnetic ground state among collinear orders", "method": {"name": "r²SCAN+U (U = 2.3 eV on Co)", "program": "dft", "known_error": "On oxides and halides with a U in our tests, it told rightly whether a magnet has a net moment or is an antiferromagnet in 158 of 184, missed measured ordered moments by 0.3 μB on average, and gave an order to 10 of 11 that really have none. Its competing phases and elements may have used one too. Put on one zero, their energies agreed within 0.13 meV per atom in nine of ten, but about one magnetic run in fifty ended in another state."}, "notes": ["The moments are spins alone, and a site's is that within a sphere whose radius is about 0.4 of its atom's shortest bond.", "A label such as F2 counts that element's sites, in the structure's order.", "In our tests on five chlorides and bromides, the gap in r²SCAN with a U was up to 1.5 eV too narrow. We have tested no fluoride, whose gap may be several eV too narrow."], "caution": "Some of these results are doubtful; see the notes after them.", "values": {"magnetic_order": "antiferromagnetic", "kind_of_order_is_decided_in_this_method": true, "net_moment_μB_per_formula_unit": 0.0, "site_moments_μB": {"Co": [2.63, -2.63], "F2": [0.05, -0.05]}, "list_of_orders": [{"order": "the ground state's order (spins opposed in none of the Co–Co pairs at 3.13 Å, all at 3.55 Å, all at 4.80 Å and none at 4.89 Å)", "energy_meV_per_magnetic_atom": -3.8}, {"order": "spins opposed in none of the Co–Co pairs at 3.13 Å, all at 3.55 Å, all at 4.80 Å and all at 4.89 Å", "energy_meV_per_magnetic_atom": -3.8}, {"order": "spins opposed in none of the Co–Co pairs at 3.13 Å, all at 3.55 Å, none at 4.80 Å and all at 4.89 Å", "energy_meV_per_magnetic_atom": -3.7}, {"order": "spins opposed in none of the Co–Co pairs at 3.13 Å, all at 3.55 Å, none at 4.80 Å and none at 4.89 Å", "energy_meV_per_magnetic_atom": -3.5}, {"order": "spins opposed in all of the Co–Co pairs at 3.13 Å, all at 3.55 Å, none at 4.80 Å and all at 4.89 Å", "energy_meV_per_magnetic_atom": -2.1}, {"order": "parallel spins", "energy_meV_per_magnetic_atom": 0}]}, "structure": {"cell": {"a": 4.799, "b": 6.686, "c": 4.887, "beta": 92.13}, "sites": [["Sr", "1a", 0, 0, 0], ["Mg", "1b", 0, 0.5, 0], ["Co", "2l", 0.5, 0.2657, 0.5], ["F", "2m", 0.3681, 0, 0.7], ["F", "2n", 0.3136, 0.5, 0.714], ["F", "4o", 0.1864, 0.2878, 0.2207]], "relaxed_in": "r²SCAN+U (U = 2.3 eV on Co)", "starting_structure": "a calculated one from the Alexandria database"}, "ground_state": {"method": "r²SCAN+U", "program": "dft", "energy_above_hull_meV_per_atom": 79}, "notes_on_the_results": {"notes": ["By their coarse meshes of k-points, the list's energies can be several meV off.", "Spins are parallel out to 3.13 Å, and opposed in all of the Co–Co pairs at 3.55 Å and in all at 4.80 Å. The spins form (110) layers 1.8 to 2.1 Å apart, two up and two down.", "This is the lowest state found from 17 collinear starts. The list's distances and energies, per Co, are from rougher runs with fewer k-points, on the structure relaxed from parallel spins. With the full k-points, and relaxed only where that promised a gain, this state lies 3.8 meV per Co below parallel spins. Relaxing this order promised next to no gain, so its structure is the one to which the parallel start relaxed. The list leaves out further states, from −2.0 up.", "The electrons with a U may settle in several states, and this is the lowest that a search found in this cell."]}}